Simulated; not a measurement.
{"formula": "SrZn2GaAl", "space_group": "I4mm", "property": "orbital make-up of the electronic states", "method": {"name": "r²SCAN, with Löwdin's projections of the states", "program": "our DFT code", "known_error": "In our tests on 61 crystals, our DFT code and VASP agreed within 0.05 eV on a centre and 1 point on a share nine times in ten, but another choice of orbitals often changes a share by 10 to 60% of itself, and typically moves a centre by 0.1 eV, or by 0.3 for an early metal's d and 0.7 for a metal's p."}, "notes": ["Our DFT code projects the states on free atoms' orbitals, made orthogonal by Löwdin's method, and our own script averages over energy, so counts and shares are approximate.", "A shell's centre is the mean energy of the middle 80% of its filled states, over all its element's atoms, and its marks are the means around their 10% and 90% points. Its count includes its share of the bonds, so a formally empty shell has one too.", "In our tests against measurement (in arXiv:1505.05245 and arXiv:2007.11150), r²SCAN put the d states of Zn and Cd 1.6 to 3.2 eV too high.", "Energies are from the Fermi level, and states are counted down to −17 eV. A shell may have gaps between its marks, so its centre is a mean and needn't be a level. Weight in a distant band can pull a mark far out, and the centre too.", "Densities of states are of both spins, and are converged to about 5%, except beside narrow peaks and in dips. Those at the Fermi level are averaged over about 0.1 eV, so beside a steep edge they take in its tail.", "The rest of the states lies in shells that aren't named, such as most elements' outer s, or in no orbital, as between the atoms. Most metals' empty p shells aren't projected on, so their neighbours' counts and shares take in part of that weight.", "The empty d shell of Sr is projected on for the shares, and not for the counts.", "The d shell of Sr is wide enough to take in part of the neighbours' states, so its weight at the Fermi level can be too high."], "values": {"filled_shells": {"Zn 3d": {"electrons_per_atom": 10.0, "centre_eV": -7.41, "lower_mark_eV": -7.7, "upper_mark_eV": -7.2}, "Ga 4s": {"electrons_per_atom": 1.5, "centre_eV": -6.37, "lower_mark_eV": -8.6, "upper_mark_eV": -2.1}, "Ga 4p": {"electrons_per_atom": 3.2, "centre_eV": -2.28, "lower_mark_eV": -6.0, "upper_mark_eV": -0.4}, "Al 3p": {"electrons_per_atom": 3.1, "centre_eV": -2.37, "lower_mark_eV": -6.4, "upper_mark_eV": -0.4}}, "states_at_the_fermi_level_per_eV_per_atom": 0.33, "mean_states_per_eV_per_atom_in_ranges_from_the_fermi_level": {"−1.5 to 0 eV": 0.49, "−0.3 to 0 eV": 0.37, "0 to 0.3 eV": 0.33, "0 to 1.5 eV": 0.25}, "shares_at_the_fermi_level_percent": {"Ga 4p": 28, "Al 3p": 26, "Sr 4d": 25, "Ga 4s": 2, "Zn 3d": 1, "the rest": 17}, "states_at_the_fermi_level_per_eV_per_atom_of_its_element": {"Sr 4d": 0.41, "Zn 3d": 0.012, "Ga 4s": 0.037, "Ga 4p": 0.45, "Al 3p": 0.43}}, "structure": {"cell": {"a": 4.366, "c": 10.77}, "sites": [["Sr", "2a", 0, 0, 0], ["Zn", "4b", 0, 0.5, 0.2462], ["Ga", "2a", 0, 0, 0.6167], ["Al", "2a", 0, 0, 0.3763]], "relaxed_in": "r²SCAN", "starting_structure": "a calculated one from the Open Quantum Materials Database"}, "ground_state": {"method": "r²SCAN", "program": "our DFT code", "energy_above_hull_meV_per_atom": 42, "magnetic_order": "none"}, "notes_on_the_results": {"notes": ["Within 1.5 eV of the Fermi level the density of states, per eV and atom and averaged over about 0.1 eV, is highest (0.59) at −1.15 eV. It stays above half of that from −1.63 to +0.47 eV, which reaches beyond those 1.5 eV. Within 1.5 eV of the Fermi level it is lowest (0.19) at +1.00 eV."]}, "run_times": {"this_property": ["Our DFT code, r²SCAN single point with density of states, 2 runs (5 atoms, 9×9×9 k-mesh, 16×16×16 k-mesh for the density of states): 63 to 75 s each on 4 vCPUs (Intel Xeon).", "Of these, the runs added for the analysis of the shells (methods run: r²SCAN) used 5.0 vCPU-minutes.", "Of these, the runs added for the analysis of the Fermi level (methods run: r²SCAN) used 4.2 vCPU-minutes.", "A calculation may also rest on runs that weren't added for it."]}}